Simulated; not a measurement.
{"formula": "LiScF4", "space_group": "I4_1/a", "property": "surface energy and band edges", "of": {"face": "(0 0 1)", "termination": "2 F, with LiSc at 0.80 Å beneath it as cut"}, "method": {"name": "r²SCAN on a slab, with HSE06 for the band edges that are marked so", "program": "dft", "known_error": "In our tests on ten faces, ionisation energies were on average 0.4 eV off in HSE06 and 0.8 in r²SCAN, and up to 1.1 and 1.7 too low (MgO), and seven faces' affinities 0.3 and 0.4 eV off on average, and up to 0.9 and 1.2; the surface energy is untested."}, "notes": ["The band edges are the crystal's own, and leave out the face's states in the gap.", "The cut breaks 16.2 Sc–F (2.19 Å) bonds per nm², for the two new faces together.", "The slab is bare and stoichiometric. A learned potential (PET-OMat) chose its cut and starting positions, from which r²SCAN relaxed it, with its middle held. A reconstruction may have been missed.", "The remaining notes are on the crystal's structure and ground state.", "The measured crystal that matches it was made under high pressure, and may be only metastable at normal pressure.", "The gap of a halide in r²SCAN is typically 25 to 35% too narrow, by our tests."], "caution": "Some of these results are doubtful; see the notes after them.", "values": {"surface_energy_J_per_m2": 0.54, "ionisation_energy_eV": 10.04, "electron_affinity_eV": 3.04, "ionisation_energy_hse06_eV": 11.19, "electron_affinity_hse06_eV": 2.35, "gap_at_face_eV": 6.67, "filled_surface_states_above_valence_top_eV": 0.33, "tensile_surface_stress_averaged_over_directions_N_per_m": 1.0, "outer_atoms_move_out_from_slab_middle_A": {"F": 0.12}}, "structure": {"origin_choice": 2, "cell": {"a": 4.971, "c": 10.05}, "sites": [["Li", "4a", 0, 0.25, 0.125], ["Sc", "4b", 0, 0.25, 0.625], ["F", "16f", 0.1761, 0.0379, 0.7949]], "relaxed_in": "r²SCAN", "starting_structure": "a measured one from the Crystallography Open Database", "slab": {"atoms": 48, "thickness_A": 20.1, "surface_cell": {"a": 4.97, "b": 4.97, "gamma": 90.0}}}, "ground_state": {"method": "r²SCAN", "program": "dft", "energy_above_hull_meV_per_atom": 0, "magnetic_order": "none"}, "notes_on_the_results": {"notes": ["The gap is wider than any in our tests, so the band edges may be off by more than in those."]}, "run_times": {"this_property": ["The learned potential PET-OMat, first guess at the structure, which DFT may not use (12 atoms): 10 s on 4 vCPUs (Intel Xeon).", "The learned potential PET-OMat, screening and relaxations of candidate slabs, 3 runs (at most 128 atoms): from 71 s (1 face) to 5.8 min (12 faces) on 16 vCPUs (AMD EPYC), summing to 8.3 min.", "r²SCAN relaxation in a fixed cell, 10 runs (cell with vacuum): from 11 s (36 atoms, 16 k-points, 5 steps) to 41 s (48 atoms, 9 k-points, 9 steps) on 16 vCPUs (Intel Xeon), summing to 4.2 min.", "r²SCAN single point, 10 runs (cell with vacuum): from 9 s (36 atoms, 25 k-points) to 26 s (60 atoms, 20 k-points) on 16 vCPUs (Intel Xeon), summing to 3.1 min.", "r²SCAN single point, 8 runs: from 4 s (12 atoms, 5×5×5 k-mesh) to 24 s (48 atoms, 4 k-points, cell with vacuum) on 4 vCPUs (Intel Xeon), summing to 2.0 min.", "r²SCAN single point with band energies, 5 runs (cell with vacuum): from 28 s (60 atoms, 20 k-points, bands at 29 k-points) to 47 s (48 atoms, 25 k-points, bands at 38 k-points) on 16 vCPUs (Intel Xeon), summing to 3.4 min.", "r²SCAN single point with band energies, 2 runs (12 atoms, bands at 1 k-point): 5 s (75 k-points) and 6 s (4×4×4 k-mesh) on 4 vCPUs (Intel Xeon).", "HSE06 single point with band energies (12 atoms, 4×4×4 k-mesh, bands at 5 k-points): 13 s on 16 vCPUs (AMD EPYC).", "HSE06 single point, 5 runs (cell with vacuum): from 18 s (36 atoms, 6 k-points) to 38 s (48 atoms, 4 k-points) on 16 vCPUs (Intel Xeon), summing to 2.4 min.", "Together these used 5.9 vCPU-hours.", "These runs were for 5 cuts of its faces together."]}}